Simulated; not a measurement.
{"film": "amorphous In–Ga–Zn oxide (In:Ga:Zn = 4:1:1)", "defect": "one added H", "series": "Added H atoms in amorphous In–Ga–Zn oxide (In:Ga:Zn = 4:1:1), from site to site", "method": "Plane-wave PAW DFT in our DFT code, at the one k-point (¼, ¼, ¼) and at the film's own fixed lattice. r²SCAN found the structures, with the middle of a smooth cutoff at 330 eV in the searches and then at 540 eV. HSE06, DD-PBE0 and HISS are single points at those structures, at 510 eV. DD-PBE0 has 1/ε∞ = 0.257 of exact exchange, by the film's calculated ε∞, and HISS is a double range-separated hybrid. An even number of electrons was relaxed without spin, and then tested for a lower magnetic state in r²SCAN, but in the hybrids only at saddles with a narrow gap. \"HSE06, relaxed\" is no single point, but has each structure converged again in HSE06. At each charge DFT relaxed starting structures about the site, and for a full shell that stayed there a learned potential proposed more. The lowest form at the site was taken, which needn't be the lowest in the cell. Where hops were searched, it then settled, step by step, into any lower minimum that it reaches with its electrons kept, either over less than 0.2 eV or, if that minimum is no hop away, by a way no higher than its lowest hop. Values are for the settled form unless they say otherwise. H was searched throughout one sphere, of radius 3.5 Å about an O, so its forms lie at different places. At +1 it's a hydroxyl. At −1 it was searched as H⁻ on metal, and separately as a hydroxyl beside two electrons that metals trap within 4.2 Å of the H, and a level takes the lower of those in each method unless it says otherwise. That second search mostly began by drawing two metals together as the O between them made way. It had no learned potential, hops or settling, so how fast its form arises is unknown, and charge 0 wasn't started from it. A hop moves an O or H by over 1.5 Å to another site, or changes what an H is bonded to. It keeps any trapped electrons at every minimum and saddle on its way, and in r²SCAN has a barrier back of at least 0.15 eV. Its barrier is r²SCAN's highest saddle over the start, with no zero-point energy or correction for images. Where it has several, those within 0.1 eV of that one were tested too, and some lower ones, as where its prefactor is large. Its rate adds the waiting time over any of them that lengthens the wait by a quarter or more in some method. An untested one may still be the slowest. A rate is along that one way, and counts no time in any minimum but the start. A hop's end may fall further. A single hop may be undone, so these aren't the activation energies of diffusion. Climbing-image nudged elastic bands (NEBs) ran towards the likeliest neighbouring minima. A saddle was sought at each hump, and any that converged was relaxed down both sides, until saddles, or NEBs with no hump, joined the two ends, or a few rounds had run. The lowest hops found are given, with each sort of end in turn. Rates are from harmonic transition-state theory with quantum modes and no thermal expansion, times Skodje and Truhlar's tunnelling factor for a parabolic barrier. A prefactor is one saddle's rate divided by exp(−barrier/kT), so it includes the zero-point energy, which the barrier leaves out. Every method's rate has r²SCAN's prefactor, in which any other mode within 15 cm⁻¹ of zero counts as 15. The modes are the whole cell's, at the lower cutoff. Structures and charges are r²SCAN's. In, Ga and Zn count as bonded to O within 2.65, 2.35 and 2.5 Å, and to H within 2.45, 2.2 and 2.25. A bond to O is broken or made if it passes that by 0.15 Å on both sides. Coordinates are in Å from the O, the vacant site, the H or the middle of two H.", "film's_making": "The film is modelled by 7 cubic, periodic and stoichiometric cells of 174 atoms, with no surface and no hydrogen of their own. A learned potential cooled each from a melt, at 10 K/ps from 1,900 to 700 K, at no pressure. 1 more of this film's cells was dropped for beginning to crystallise. r²SCAN relaxed the cells to zero pressure, though a cube keeps a shear stress of about 1 GPa, and aged them: it put a vacancy (neutral, and +2) or a proton at each O, or a hydride beside each metal atom, relaxed, undid that and relaxed again, and kept any form that was over 0.04 eV lower with no O–O or metal–metal bond. A wider search can still find lower ones. A sputtered or ALD film isn't made so, and its structure may differ.", "known_errors": "At 34 sites r²SCAN's search was repeated with twice the effort and another seed. Of their 50 lowest barriers, 37 stayed within 0.05 eV. The rest moved by a median of 24%, and three several-fold, mostly as the defect began in another form. At the full cutoff and with opposite finite differences, 12 hops' r²SCAN prefactors moved by 0.08 of a decade (root mean square; 20%), but the harmonic approximation itself wasn't tested. Converged again in cells eight times as large, in r²SCAN at the lower cutoff, 61 barriers moved by 0.10 eV (root mean square; 12% of their mean), and most where the defect rearranges the film widely. Nine more had saddles whose filled level lay over r²SCAN's conduction edge or within 0.3 eV of it, and at least four of those ionised. Even with their electrons kept at the defect, the nine fell by 25% on average (17% in HSE06 at those structures), and two by over 75%. At the same structures, 31 r²SCAN barriers differed in VASP by 0.05 eV (root mean square; 6%). Against the RPA at the same structures, 36 barriers of defects with H were on average 12% lower in r²SCAN, and 7 to 8% in HSE06 and DD-PBE0, while HISS's scattered by 12%. For 24 of bare vacancies, the root mean square difference was 5% in HSE06 and DD-PBE0, 10% in r²SCAN and 14% in HISS. ", "lab_check": "We found no measurement of single hops in a film, or of H⁻'s, so only H⁺'s long-range diffusion was tested. For H⁺ in crystalline In₂O₃, HSE06's diffusivity at 450 °C was 6 times the measured one, within our bar of 30 times, but its activation energy was 44% (0.21 eV) too high, which misses our bar of 25%. In amorphous InGaZnO₄, HSE06's diffusivity (a geometric mean of eight cells) was off from four measured ones by a factor of 12 (from the logarithms' root mean square), within the bar of 30, being about 12 times too low at 100 °C and 19 times too high at 400. Its activation energy was 54% (0.44 eV) over the slope through those four, which misses the bar of 25%, and the other methods' were 46 to 68% over. The search was widened after the first comparison, in which HSE06 had a factor of 14 and 61%. The four are from one study, by way of a later paper's figure, of films rich in H whose ratio we took to be 1:1:1, and don't lie on one line: deuterium's slope up to 200 °C is 0.89 eV, and H's from 300 °C is 1.29. In crystalline ZnO, where we set no bar as measured slopes disagree, HSE06's diffusivity at 300 °C was about 85 times two measured ones, which traps may lower. Models of films' anneals and transistors' drift that were built on like calculations have missed their tests against measurements.", "cell": {"atoms": "In48 Ga12 Zn12 O102", "side_Å": 13.17, "film's_density_g/cm³": 6.37}, "site": "cell 6, site 86, an O that was chosen at random, apart from its cell's others", "charges": [{"charge": "+1", "start": {"hydrogen_is": "a hydroxyl", "hydrogen": [{"nearest_O_Å": 0.971, "next_O_Å": 2.3, "between_those_O_Å": 2.62, "nearest_O's_metals": "Ga at 1.93 Å (5 O), In at 2.25 Å (6 O)", "Bader_charge_e": 0.59}]}, "search": "17 relaxations at neighbouring places, 33 NEBs and 42 saddles", "hops": [{"hop": "the proton moves to another O", "saddles_on_the_way": 1, "H_moves_Å": [1.8], "film's_change": {"furthest_move": "O by 0.49 Å", "bonds_made": "1 Ga–O"}, "saddle": {"its_unstable_mode_moves_most": "H", "hydrogen": [{"nearest_O_Å": 1.097, "next_O_Å": 1.37, "between_those_O_Å": 2.37, "nearest_O's_metals": "Ga at 1.94 Å (5 O), In at 2.17 Å (5 O), In at 2.18 Å (6 O)", "Bader_charge_e": 0.63}], "atoms_within_3.5_Å_of_the_moving_H_xyz": "H 0.00 0.00 0.00; O 0.43 0.99 -0.19; O 0.24 -1.34 0.16; Ga 1.84 -0.07 -0.99; Ga -0.53 -1.21 1.86; O -1.85 0.07 1.36; In -0.62 2.37 -1.50; In 1.16 2.46 1.25; O 1.64 -1.40 -2.27; O -0.69 0.87 -3.01; O 3.25 -0.47 0.13; In 0.35 -3.00 -1.33; O 2.18 1.25 -2.27; O -0.24 -0.25 3.45; O -3.18 -0.26 -1.38", "imaginary_wavenumber_cm⁻¹": 486}, "end": {"hydrogen_is": "a hydroxyl", "hydrogen": [{"nearest_O_Å": 1.022, "next_O_Å": 1.53, "between_those_O_Å": 2.55, "nearest_O's_metals": "Ga at 2.01 Å (5 O), In at 2.16 Å (6 O), In at 2.17 Å (6 O)", "Bader_charge_e": 0.64}]}, "end_over_the_start_eV": {"r²SCAN": 0.08, "HSE06": 0.13, "DD-PBE0": 0.14, "HISS": 0.23, "HSE06, relaxed": 0.12}, "barrier_eV": {"r²SCAN": 0.57, "HSE06": 0.56, "DD-PBE0": 0.57, "HISS": 0.62, "HSE06, relaxed": 0.57}, "barrier's_range_across_methods": {"eV": 0.05, "percent_of_their_mean": 9}, "zero-point_change_eV": -0.11, "rates": {"100 °C": {"prefactor_THz": 280.0, "log10_of_the_rate_per_second": {"r²SCAN": 6.8, "HSE06": 6.8, "DD-PBE0": 6.7, "HISS": 6.1, "HSE06, relaxed": 6.8}, "range_in_decades": 0.7, "H's_rate_over_D's": 3.1}, "250 °C": {"prefactor_THz": 110.0, "log10_of_the_rate_per_second": {"r²SCAN": 8.6, "HSE06": 8.6, "DD-PBE0": 8.5, "HISS": 8.1, "HSE06, relaxed": 8.6}, "range_in_decades": 0.5, "H's_rate_over_D's": 2.3}, "400 °C": {"prefactor_THz": 67.0, "log10_of_the_rate_per_second": {"r²SCAN": 9.6, "HSE06": 9.6, "DD-PBE0": 9.6, "HISS": 9.2, "HSE06, relaxed": 9.6}, "range_in_decades": 0.4, "H's_rate_over_D's": 2.0}}}, {"hop": "the proton moves to another O", "saddles_on_the_way": 2, "at_the_highest": "H turns on its O", "H_moves_Å": [3.4], "film's_change": {"furthest_move": "O by 0.93 Å", "move_over_0.5_Å": "4 O", "bonds_broken": "3 In–O and 1 Ga–O", "bonds_made": "1 In–O and 1 Ga–O"}, "saddle": {"its_unstable_mode_moves_most": "H", "hydrogen": [{"nearest_O_Å": 0.959, "next_O_Å": 2.4, "between_those_O_Å": 2.8, "nearest_O's_metals": "Ga at 1.90 Å (5 O), In at 2.23 Å (6 O)", "Bader_charge_e": 0.51}], "atoms_within_3.5_Å_of_the_moving_H_xyz": "H 0.00 0.00 0.00; O -0.89 -0.36 -0.03; Ga 1.02 1.41 -1.33; Ga -1.50 0.20 1.67; O -0.29 2.34 -0.43; O 0.39 -0.82 2.25; O 2.34 0.86 -0.14; In -0.49 -1.80 -1.69; O 1.21 -2.21 -0.06; O 0.75 -0.07 -2.42; In 2.24 -0.74 1.13; In -0.54 -2.64 1.50; O -2.72 1.48 1.09; O -2.30 -1.47 2.09; O -1.57 -3.07 -0.33", "imaginary_wavenumber_cm⁻¹": 197}, "end": {"hydrogen_is": "a hydroxyl", "hydrogen": [{"nearest_O_Å": 0.969, "next_O_Å": 2.02, "between_those_O_Å": 2.88, "nearest_O's_metals": "In at 2.15 Å (6 O), In at 2.25 Å (6 O)", "Bader_charge_e": 0.55}]}, "end_over_the_start_eV": {"r²SCAN": 0.37, "HSE06": 0.35, "DD-PBE0": 0.35, "HISS": 0.34, "HSE06, relaxed": 0.35}, "barrier_eV": {"r²SCAN": 0.81, "HSE06": 0.8, "DD-PBE0": 0.8, "HISS": 0.82, "HSE06, relaxed": 0.8}, "barrier's_range_across_methods": {"eV": 0.01, "percent_of_their_mean": 2}, "zero-point_change_eV": -0.01, "other_saddles_that_slow_it": [{"over_r²SCAN's_highest_eV": {"r²SCAN": -0.02, "HSE06": 0.0, "DD-PBE0": 0.0, "HISS": 0.02}, "imaginary_wavenumber_cm⁻¹": 895, "zero-point_change_eV": -0.12, "prefactor_THz": {"100 °C": 260.0, "250 °C": 78.0, "400 °C": 42.0}}], "rates": {"100 °C": {"prefactor_THz": 13.0, "log10_of_the_rate_per_second": {"r²SCAN": 2.1, "HSE06": 2.3, "DD-PBE0": 2.3, "HISS": 2.0, "HSE06, relaxed": 2.3}, "range_in_decades": 0.2, "H's_rate_over_D's": 1.3}, "250 °C": {"prefactor_THz": 13.0, "log10_of_the_rate_per_second": {"r²SCAN": 5.3, "HSE06": 5.3, "DD-PBE0": 5.3, "HISS": 5.2, "HSE06, relaxed": 5.3}, "range_in_decades": 0.2, "H's_rate_over_D's": 1.4}, "400 °C": {"prefactor_THz": 13.0, "log10_of_the_rate_per_second": {"r²SCAN": 7.0, "HSE06": 7.0, "DD-PBE0": 7.0, "HISS": 6.9, "HSE06, relaxed": 7.0}, "range_in_decades": 0.2, "H's_rate_over_D's": 1.4}}, "notes": ["Its rates, and H's over D's (in r²SCAN), count the other saddle given too, while the barrier and the prefactor beside them are those of r²SCAN's highest alone. A height over it is from single points at both saddles, as the search left them, with spin tested only at a narrow gap. Relaxed HSE06 takes HSE06's."]}, {"hop": "the proton moves to another O", "saddles_on_the_way": 2, "H_moves_Å": [2.85], "film's_change": {"furthest_move": "Ga by 1.08 Å", "move_over_0.5_Å": "1 Ga and 3 O", "bonds_broken": "1 In–O and 2 Ga–O", "bonds_made": "2 Ga–O"}, "saddle": {"its_unstable_mode_moves_most": "H", "hydrogen": [{"nearest_O_Å": 1.214, "next_O_Å": 1.22, "between_those_O_Å": 2.39, "nearest_O's_metals": "In at 2.12 Å (7 O), In at 2.12 Å (6 O), In at 2.34 Å (5 O)", "Bader_charge_e": 0.61}], "atoms_within_3.5_Å_of_the_moving_H_xyz": "H 0.00 0.00 0.00; O -0.41 -0.58 0.99; O 0.78 0.49 -0.79; In 1.40 -1.61 0.58; Ga 0.81 2.07 0.09; O 0.47 -2.20 -1.31; In -2.43 -1.24 1.02; O -0.86 2.78 0.18; In 1.42 -0.70 -2.55; O 1.47 2.15 1.78; O 2.79 -0.44 1.59; In -2.65 1.97 -0.46; O -3.31 -0.03 -0.51; In -0.51 -0.48 3.33", "imaginary_wavenumber_cm⁻¹": 858}, "end": {"hydrogen_is": "a hydroxyl", "hydrogen": [{"nearest_O_Å": 0.976, "next_O_Å": 1.89, "between_those_O_Å": 2.86, "nearest_O's_metals": "In at 2.19 Å (6 O), In at 2.23 Å (6 O), In at 2.31 Å (5 O)", "Bader_charge_e": 0.59}]}, "end_over_the_start_eV": {"r²SCAN": 0.44, "HSE06": 0.36, "DD-PBE0": 0.35, "HISS": 0.24, "HSE06, relaxed": 0.33}, "barrier_eV": {"r²SCAN": 0.83, "HSE06": 0.81, "DD-PBE0": 0.81, "HISS": 0.77, "HSE06, relaxed": 0.82}, "barrier's_range_across_methods": {"eV": 0.07, "percent_of_their_mean": 8}, "zero-point_change_eV": -0.1, "other_saddles_that_slow_it": [{"over_r²SCAN's_highest_eV": {"r²SCAN": -0.18, "HSE06": -0.12, "DD-PBE0": -0.13, "HISS": -0.07}, "imaginary_wavenumber_cm⁻¹": 155, "zero-point_change_eV": -0.03, "prefactor_THz": {"100 °C": 16.0, "250 °C": 15.0, "400 °C": 15.0}}], "rates": {"100 °C": {"prefactor_THz": 210.0, "log10_of_the_rate_per_second": {"r²SCAN": 3.0, "HSE06": 3.3, "DD-PBE0": 3.3, "HISS": 3.5, "HSE06, relaxed": 3.2}, "range_in_decades": 0.5, "H's_rate_over_D's": 4.5}, "250 °C": {"prefactor_THz": 70.0, "log10_of_the_rate_per_second": {"r²SCAN": 5.8, "HSE06": 5.9, "DD-PBE0": 5.9, "HISS": 6.1, "HSE06, relaxed": 5.9}, "range_in_decades": 0.4, "H's_rate_over_D's": 2.9}, "400 °C": {"prefactor_THz": 39.0, "log10_of_the_rate_per_second": {"r²SCAN": 7.3, "HSE06": 7.4, "DD-PBE0": 7.4, "HISS": 7.6, "HSE06, relaxed": 7.4}, "range_in_decades": 0.3, "H's_rate_over_D's": 2.3}}, "notes": ["Its rates, and H's over D's (in r²SCAN), count the other saddle given too, while the barrier and the prefactor beside them are those of r²SCAN's highest alone. A height over it is from single points at both saddles, as the search left them, with spin tested only at a narrow gap. Relaxed HSE06 takes HSE06's."]}]}, {"charge": "−1", "start": {"hydrogen_is": "H on metal", "hydrogen": [{"nearest_O_Å": 2.513, "its_metals": "Zn at 1.75 Å (3 O), In at 1.84 Å (5 O)", "Bader_charge_e": -0.43}]}, "search": "43 relaxations at neighbouring places, 12 NEBs and 19 saddles", "ionising": "It can give electrons to the conduction band, as it becomes a hydroxyl. In r²SCAN the lowest such way found has its top 0.85 eV over the start. That is only an upper bound, and has no rate, since the band lies well over its true edge at this k-point. That way is lower than any hop that was found at this charge, so in r²SCAN it would probably ionise first.", "hops": [{"hop": "H moves among the metals", "saddles_on_the_way": 1, "H_moves_Å": [2.5], "film's_change": {"furthest_move": "O by 1.64 Å", "move_over_0.5_Å": "5 O", "bonds_broken": "2 In–O", "bonds_made": "5 In–O and 1 Zn–O"}, "saddle": {"its_unstable_mode_moves_most": "H", "hydrogen": [{"nearest_O_Å": 2.441, "its_metals": "Ga at 1.86 Å (4 O), In at 2.26 Å (5 O)", "Bader_charge_e": -0.49}], "atoms_within_3.5_Å_of_the_moving_H_xyz": "H 0.00 0.00 0.00; Ga 0.96 0.64 1.46; In 1.52 -1.05 -1.29; O 2.41 0.12 0.40; O -0.29 2.01 1.37; In -2.03 1.28 0.57; O 0.21 -0.98 2.36; O -1.59 1.53 -1.50; O 0.88 -2.61 0.04; O 0.00 -0.88 -2.75; O -2.78 -0.70 0.61; In -1.85 -1.81 2.17; O 1.96 2.80 -0.06", "imaginary_wavenumber_cm⁻¹": 69}, "end": {"hydrogen_is": "H on metal", "hydrogen": [{"nearest_O_Å": 2.377, "its_metals": "Ga at 1.84 Å (4 O), In at 2.00 Å (5 O)", "Bader_charge_e": -0.46}]}, "end_over_the_start_eV": {"r²SCAN": 0.77, "HSE06": 0.81, "DD-PBE0": 0.82, "HISS": 0.99}, "barrier_eV": {"r²SCAN": 1.12, "HSE06": 1.18, "DD-PBE0": 1.19, "HISS": 1.35, "HSE06, relaxed": 1.13}, "barrier's_range_across_methods": {"eV": 0.23, "percent_of_their_mean": 20}, "zero-point_change_eV": -0.05, "rates": {"100 °C": {"prefactor_THz": 120.0, "log10_of_the_rate_per_second": {"r²SCAN": -1.0, "HSE06": -1.8, "DD-PBE0": -2.0, "HISS": -4.2, "HSE06, relaxed": -1.2}, "range_in_decades": 3.2, "H's_rate_over_D's": 1.3}, "250 °C": {"prefactor_THz": 91.0, "log10_of_the_rate_per_second": {"r²SCAN": 3.2, "HSE06": 2.6, "DD-PBE0": 2.5, "HISS": 0.9, "HSE06, relaxed": 3.1}, "range_in_decades": 2.3, "H's_rate_over_D's": 1.2}, "400 °C": {"prefactor_THz": 80.0, "log10_of_the_rate_per_second": {"r²SCAN": 5.5, "HSE06": 5.1, "DD-PBE0": 5.0, "HISS": 3.8, "HSE06, relaxed": 5.4}, "range_in_decades": 1.8, "H's_rate_over_D's": 1.1}}, "notes": ["At the end, relaxing in HSE06 led to another structure, with a move of 0.8 Å, so that has no value."]}, {"hop": "H moves among the metals", "saddles_on_the_way": 2, "H_moves_Å": [1.91], "film's_change": {"furthest_move": "O by 1.60 Å", "move_over_0.5_Å": "9 O, 1 Ga and 2 In", "bonds_broken": "7 In–O, 1 Ga–O and 1 Zn–O", "bonds_made": "7 In–O, 2 Ga–O and 2 Zn–O"}, "saddle": {"its_unstable_mode_moves_most": "O", "hydrogen": [{"nearest_O_Å": 2.568, "its_metals": "In at 1.86 Å (4 O), Zn at 2.02 Å (4 O)", "Bader_charge_e": -0.46}], "moving_O's_metals": "Zn at 1.89 Å (4 O), Zn at 1.89 Å (4 O)", "atoms_within_3.5_Å_of_the_moving_O_xyz": "O 0.00 0.00 0.00; Zn -0.04 -1.78 -0.61; Zn 0.72 1.63 -0.64; Ga -2.00 1.43 0.13; H 2.27 1.21 0.58; O -1.36 1.82 -1.57; In 2.37 -0.42 1.46; O -1.31 -2.43 0.86; O -1.08 2.38 1.45; O -3.06 -0.06 0.15; Zn -2.43 -1.03 1.75; In -1.72 0.16 -2.71; O -1.62 -2.06 -1.93; O 1.15 -1.65 2.69; O 2.07 1.60 -2.18", "imaginary_wavenumber_cm⁻¹": 163}, "end": {"hydrogen_is": "H on metal", "hydrogen": [{"nearest_O_Å": 2.473, "its_metals": "Ga at 1.83 Å (5 O), Zn at 2.22 Å (4 O), In at 2.24 Å (6 O), In at 2.44 Å (5 O)", "Bader_charge_e": -0.52}]}, "end_over_the_start_eV": {"r²SCAN": 0.69, "HSE06": 0.62, "DD-PBE0": 0.62, "HISS": 0.64, "HSE06, relaxed": 0.6}, "barrier_eV": {"r²SCAN": 1.2, "HSE06": 1.24, "DD-PBE0": 1.25, "HISS": 1.42, "HSE06, relaxed": 1.25}, "barrier's_range_across_methods": {"eV": 0.22, "percent_of_their_mean": 17}, "zero-point_change_eV": -0.05, "rates": {"100 °C": {"prefactor_THz": 170.0, "log10_of_the_rate_per_second": {"r²SCAN": -1.9, "HSE06": -2.5, "DD-PBE0": -2.6, "HISS": -4.9, "HSE06, relaxed": -2.6}, "range_in_decades": 3.0, "H's_rate_over_D's": 1.1}, "250 °C": {"prefactor_THz": 130.0, "log10_of_the_rate_per_second": {"r²SCAN": 2.6, "HSE06": 2.2, "DD-PBE0": 2.1, "HISS": 0.5, "HSE06, relaxed": 2.1}, "range_in_decades": 2.1, "H's_rate_over_D's": 1.1}, "400 °C": {"prefactor_THz": 120.0, "log10_of_the_rate_per_second": {"r²SCAN": 5.1, "HSE06": 4.8, "DD-PBE0": 4.7, "HISS": 3.5, "HSE06, relaxed": 4.7}, "range_in_decades": 1.6, "H's_rate_over_D's": 1.1}}}]}], "note_on_the_runs": "A run of rough relaxations has up to four, with the time of all and the steps of the longest.", "run_times": ["rough r²SCAN relaxations of a search, in our DFT code, 17 runs (175 atoms): 121 to 835 s each on 8 vCPUs (AMD EPYC).", "rough r²SCAN bands, with their saddles and descents, in our DFT code, 45 runs (175 atoms): 130 to 2,570 s each on 8 vCPUs (AMD EPYC).", "r²SCAN saddle search and single point, in our DFT code, 6 runs (175 atoms): 231 to 534 s each on 8 vCPUs (AMD EPYC).", "single points in HSE06, DD-PBE0, HISS, with the search for lower states, in our DFT code, 10 runs (175 atoms): 40 to 60 s each on one H200.", "HSE06 saddle search and single point, in our DFT code, 5 runs (175 atoms): 35 to 46 s each on one H200.", "r²SCAN relaxation and single point, in our DFT code, 5 runs (175 atoms): 252 to 375 s each on 8 vCPUs (AMD EPYC).", "HSE06 relaxation and single point, in our DFT code, 5 runs (175 atoms): 24 to 32 s each on one H200.", "the whole cell's rough r²SCAN force constants, by finite differences, in our DFT code, 7 runs (175 atoms): 196 to 239 s each on one H200.", "the whole cell's rough r²SCAN force constants, by finite differences, in our DFT code, 2 runs (175 atoms): 204 to 233 s each on one H100.", "single points in r²SCAN, HSE06, DD-PBE0, HISS, with the search for lower states, in our DFT code, 4 runs (175 atoms): 43 to 56 s each on one H100."]}